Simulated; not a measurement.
{"material": "amorphous SiO₂/largely crystalline HfO₂ with an oxide layer of 50% La and 50% Ta", "family": "dipole layers between amorphous silica and largely crystalline hafnia", "design": {"dopant": "La", "codopant": "Ta", "share": 50}, "added_cations_1e14_per_cm2": {"La": 3.63, "Ta": 3.63}, "method": "Learned potentials made this structure. NEP89 quenched the two films, and PET-MAD relaxed them, and then, with every mass set to 25 u, melted the middle of the stack at 5000 K, held it at 3200 K for 4.5 ps, cooled it to 1400 K in 9 ps and then to 100 K, and relaxed it. r²SCAN at 500 eV (PAW, Γ point, dipole correction) then relaxed it for up to 12 steps, towards 0.12 eV/Å. Atoms tagged 0 stayed where the potentials put them, and those tagged 2 moved as one body. The undoped stacks' and crystalline oxides' values were calculated beforehand in the DFT code, with the same PAW files. A threshold shift is the vacuum step of a blank, which is the same stack with a layer of HfO₂, less this stack's.", "check_against_measurements": "This method missed its check: for six elements, differences between mean shifts were 0.32 V off, where 0.25 was allowed and predicting no change gives 0.44. That supports a large change's direction, and not its size. The other quantities are unchecked.", "limits": "There is no silicon channel, gate metal or fixed charge, and the layer was put at the interface by hand. The potentials have no explicit long-range electrostatics. PET-MAD's energies favour large dipoles more than r²SCAN's do, so it probably exaggerates differences between layers. The slab's free faces can set its gap. The melt's height is fixed by an assumed volume for each oxide, which the added thickness mostly repeats.", "note": "This is one small glass. Its step scatters from glass to glass by 0.6 to 1.2 V, depending on the layer, so only the mean of many is a prediction. A state's shares are as the DFT code divides it among the atoms, and another division would give other shares.", "zero_of_the_shifts": "The blank only adds HfO₂ to HfO₂, which should shift nothing, yet its vacuum step lies 0.26 ± 0.05 V from that of the stack with no layer, for an unknown cause. So the zero of these shifts is unsure by about that much, and those from the blank were mostly more negative than the measured ones.", "threshold_shift_of_all_cells_V": {"mean": -0.384, "standard_error": 0.066, "cells": 128, "mean_from_the_stack_with_no_layer": -0.119}, "r2SCAN": {"vacuum_step_hafnia_less_silica_eV": -1.25, "slab_gap_eV": 3.996, "highest_filled_state_shares": {"Si": 0.0, "O": 0.96, "Hf": 0.04, "La": 0.0, "Ta": 0.0}, "lowest_empty_state_shares": {"Si": 0.0, "O": 0.33, "Hf": 0.19, "La": 0.11, "Ta": 0.37}, "threshold_shift_V": -0.143, "largest_force_left_eV_per_angstrom": 0.458, "dopants": {"La": {"effective_coordination_number": 5.62, "oxygen_bond_angstrom": 2.451, "share_of_its_oxygens_on_Si": 0.17, "share_of_its_oxygens_on_Hf": 0.7}, "Ta": {"effective_coordination_number": 5.0, "oxygen_bond_angstrom": 1.939, "share_of_its_oxygens_on_Si": 0.0, "share_of_its_oxygens_on_Hf": 0.75}}, "Si_O_Si_bridges": 47, "oxygens_on_one_Si": 3, "O_O_bonds": 0}, "structure_from_the_learned_potentials": {"cell_angstrom": [10.5, 10.5, 30.0], "elements": "Si O O O O O O O O O Si Si O Si O O O O O Si O O Si Si Si O O Si O O O O O Si Si Si Si O O O Si O Si O O Si O Si O O O O O O O Si Si O O Si O Si Si O O Si O O O O O Si Hf Hf O Hf Hf O O O Hf O Hf O O O O O O O O O O O Hf Hf O O O O O O O O O O O Hf O O O Hf O Hf Hf O Hf O O Hf O Hf Hf O O Hf O O Hf O O Hf Hf O Hf O O O Hf O Hf O O Hf O La O O O O O O La O O O Ta O O Ta La O O O Ta O Ta La", "tags": "010010000000111110100001100110100011110101010110101010110010011000011110111212122212222222211122112221121221121212111212122211122111212111121221111111111111111111111111", "positions_angstrom": [[1.001, 0.464, 6.467], [0.841, 9.189, 10.161], [0.733, 9.462, 5.84], [10.414, 1.648, 6.126], [1.887, 2.345, 11.5], [9.079, 9.995, 8.804], [3.467, 5.588, 7.679], [7.79, 6.24, 5.479], [2.524, 7.428, 5.854], [0.857, 7.606, 7.792], [3.625, 1.691, 6.931], [9.263, 5.832, 6.062], [10.371, 2.035, 13.05], [4.264, 9.577, 12.035], [5.966, 2.228, 12.288], [9.591, 6.976, 16.854], [7.128, 6.529, 11.961], [1.061, 4.887, 8.029], [1.068, 10.337, 12.482], [0.24, 6.236, 8.422], [2.949, 3.075, 7.417], [9.174, 3.035, 8.159], [0.988, 7.881, 6.19], [7.833, 5.069, 11.501], [2.409, 3.865, 11.395], [4.939, 6.402, 5.531], [7.831, 2.153, 6.101], [0.671, 1.344, 11.875], [0.33, 6.385, 10.001], [4.55, 7.909, 7.611], [4.834, 2.28, 10.034], [6.599, 3.22, 8.159], [0.977, 0.293, 8.073], [2.572, 4.368, 8.292], [7.632, 2.286, 12.019], [0.071, 10.379, 9.345], [0.28, 6.132, 11.59], [7.44, 8.954, 10.657], [10.41, 6.859, 5.469], [5.415, 8.405, 12.329], [3.802, 6.824, 6.646], [7.843, 2.242, 10.394], [9.294, 2.764, 6.535], [8.284, 4.757, 9.914], [5.089, 1.95, 6.263], [6.452, 7.764, 11.213], [2.767, 4.203, 9.863], [7.906, 3.385, 9.136], [8.015, 3.76, 12.543], [3.947, 0.714, 8.164], [4.196, 0.037, 13.301], [9.305, 6.053, 7.686], [10.43, 1.061, 10.454], [6.349, 5.993, 7.641], [1.484, 5.054, 12.01], [5.178, 3.276, 11.285], [7.565, 9.588, 9.135], [6.233, 4.165, 5.704], [0.661, 7.581, 12.279], [6.339, 5.727, 6.034], [6.504, 0.295, 8.909], [4.994, 0.774, 9.414], [1.339, 8.924, 11.678], [2.498, 0.951, 6.019], [7.126, 8.416, 8.116], [6.422, 2.822, 6.572], [9.533, 4.225, 5.809], [9.359, 5.655, 12.021], [5.611, 7.246, 9.926], [6.156, 4.479, 11.004], [4.555, 10.242, 10.591], [5.906, 7.376, 8.346], [7.118, 1.794, 17.64], [8.824, 3.426, 19.912], [10.438, 9.492, 20.881], [8.826, 7.014, 24.102], [5.589, 8.494, 20.36], [1.822, 8.268, 22.518], [3.543, 9.102, 20.649], [1.825, 0.293, 22.712], [3.575, 9.68, 23.001], [5.324, 8.268, 22.52], [9.11, 8.96, 17.145], [0.078, 5.864, 24.525], [3.575, 3.057, 24.473], [8.825, 5.541, 22.716], [0.075, 8.304, 24.474], [5.323, 3.018, 22.516], [7.071, 3.056, 24.472], [7.074, 8.306, 24.477], [3.576, 0.617, 24.526], [3.59, 4.66, 20.92], [3.662, 1.89, 20.59], [7.557, 1.743, 19.742], [3.575, 4.429, 23.001], [0.075, 9.679, 23.004], [10.196, 2.821, 18.28], [1.972, 7.306, 15.598], [0.076, 3.056, 24.471], [7.074, 0.617, 24.531], [1.825, 3.019, 22.516], [7.167, 9.683, 20.958], [0.789, 8.719, 17.857], [3.576, 5.866, 24.529], [0.656, 7.001, 20.511], [8.824, 8.268, 22.52], [5.327, 0.293, 22.712], [9.532, 1.156, 14.662], [5.117, 2.299, 18.48], [5.324, 5.543, 22.713], [10.037, 1.639, 20.556], [7.074, 9.679, 23.006], [2.003, 3.526, 19.106], [1.826, 7.013, 24.1], [5.152, 3.422, 20.279], [0.28, 4.137, 20.887], [3.784, 0.693, 18.936], [8.824, 0.292, 22.717], [5.303, 7.592, 18.543], [5.326, 1.764, 24.1], [2.974, 3.824, 16.467], [8.825, 1.764, 24.101], [5.324, 7.014, 24.102], [7.073, 5.867, 24.526], [3.422, 9.476, 17.762], [1.481, 2.172, 20.578], [8.842, 8.502, 19.148], [0.076, 0.616, 24.527], [1.826, 1.766, 24.099], [8.036, 1.677, 15.762], [1.809, 0.361, 19.674], [1.592, 8.828, 19.895], [7.073, 4.43, 23.001], [2.112, 6.403, 18.516], [0.076, 4.43, 23.0], [3.869, 3.828, 12.128], [6.989, 4.106, 20.843], [9.014, 5.521, 19.586], [8.752, 0.097, 20.046], [1.828, 5.544, 22.71], [9.043, 7.233, 20.642], [3.571, 8.307, 24.471], [8.824, 3.018, 22.518], [1.81, 5.309, 20.192], [5.771, 2.867, 16.03], [3.965, 6.798, 14.45], [5.85, 0.29, 16.637], [0.703, 4.813, 16.696], [0.596, 1.873, 15.763], [7.188, 8.371, 16.83], [7.005, 7.03, 20.48], [8.003, 1.085, 13.07], [5.914, 1.134, 14.451], [8.603, 0.26, 18.009], [9.967, 9.86, 15.488], [4.524, 8.561, 15.543], [1.196, 2.967, 17.217], [5.094, 4.8, 18.709], [7.671, 3.684, 18.094], [5.367, 9.016, 17.221], [7.194, 6.044, 18.2], [5.554, 10.084, 19.011], [2.533, 1.436, 17.43], [2.928, 8.629, 11.898], [0.949, 6.631, 17.011], [5.115, 5.624, 16.012], [4.699, 4.054, 16.98], [1.98, 10.025, 16.119]]}, "structure_after_r2SCAN": {"cell_angstrom": [10.5, 10.5, 30.0], "elements": "Si O O O O O O O O O Si Si O Si O O O O O Si O O Si Si Si O O Si O O O O O Si Si Si Si O O O Si O Si O O Si O Si O O O O O O O Si Si O O Si O Si Si O O Si O O O O O Si Hf Hf O Hf Hf O O O Hf O Hf O O O O O O O O O O O Hf Hf O O O O O O O O O O O Hf O O O Hf O Hf Hf O Hf O O Hf O Hf Hf O O Hf O O Hf O O Hf Hf O Hf O O O Hf O Hf O O Hf O La O O O O O O La O O O Ta O O Ta La O O O Ta O Ta La", "tags": "010010000000111110100001100110100011110101010110101010110010011000011110111212122212222222211122112221121221121212111212122211122111212111121221111111111111111111111111", "positions_angstrom": [[1.001, 0.464, 6.467], [0.736, 9.14, 10.107], [0.733, 9.462, 5.84], [10.414, 1.648, 6.126], [1.997, 2.28, 11.392], [9.079, 9.995, 8.804], [3.467, 5.588, 7.679], [7.79, 6.24, 5.479], [2.524, 7.428, 5.854], [0.857, 7.606, 7.792], [3.625, 1.691, 6.931], [9.263, 5.832, 6.062], [10.445, 2.045, 12.937], [4.148, 9.432, 11.935], [6.058, 2.108, 12.305], [9.77, 6.33, 16.258], [7.183, 6.53, 11.944], [1.061, 4.887, 8.029], [1.018, 10.297, 12.402], [0.24, 6.236, 8.422], [2.949, 3.075, 7.417], [9.174, 3.035, 8.159], [0.988, 7.881, 6.19], [7.852, 5.025, 11.55], [2.448, 3.824, 11.355], [4.939, 6.402, 5.531], [7.831, 2.153, 6.101], [0.73, 1.36, 11.766], [0.316, 6.345, 10.006], [4.55, 7.909, 7.611], [4.867, 2.273, 10.072], [6.599, 3.22, 8.159], [0.977, 0.293, 8.073], [2.572, 4.368, 8.292], [7.728, 2.197, 11.945], [0.055, 10.377, 9.315], [0.294, 6.076, 11.597], [7.487, 8.932, 10.641], [10.41, 6.859, 5.469], [5.468, 8.487, 12.24], [3.802, 6.824, 6.646], [7.837, 2.226, 10.318], [9.294, 2.764, 6.535], [8.192, 4.761, 9.931], [5.089, 1.95, 6.263], [6.49, 7.751, 11.191], [2.849, 4.236, 9.857], [7.906, 3.385, 9.136], [8.085, 3.659, 12.503], [3.947, 0.714, 8.164], [3.92, -0.203, 13.259], [9.305, 6.053, 7.686], [10.468, 1.095, 10.37], [6.349, 5.993, 7.641], [1.518, 4.997, 11.988], [5.23, 3.185, 11.373], [7.565, 9.588, 9.135], [6.233, 4.165, 5.704], [0.605, 7.548, 12.264], [6.339, 5.727, 6.034], [6.504, 0.295, 8.909], [4.991, 0.77, 9.42], [1.271, 8.854, 11.59], [2.498, 0.951, 6.019], [7.126, 8.416, 8.116], [6.422, 2.822, 6.572], [9.533, 4.225, 5.809], [9.387, 5.58, 12.048], [5.628, 7.219, 9.925], [6.119, 4.478, 11.212], [4.483, 10.247, 10.578], [5.906, 7.376, 8.346], [7.343, 1.002, 17.2], [9.026, 2.702, 19.422], [10.681, 8.81, 20.304], [9.022, 6.303, 23.507], [5.777, 7.758, 19.763], [2.018, 7.557, 21.923], [3.723, 8.422, 20.028], [2.022, -0.418, 22.118], [3.771, 8.969, 22.406], [5.521, 7.557, 21.925], [9.3, 8.289, 16.585], [0.274, 5.153, 23.931], [3.771, 2.346, 23.878], [9.021, 4.83, 22.121], [0.271, 7.593, 23.88], [5.52, 2.306, 21.921], [7.267, 2.345, 23.877], [7.271, 7.595, 23.882], [3.772, -0.094, 23.931], [3.821, 4.002, 20.366], [3.795, 1.212, 19.97], [7.775, 1.0, 19.29], [3.772, 3.718, 22.406], [0.271, 8.968, 22.409], [10.734, 2.008, 17.964], [2.115, 6.597, 15.087], [0.272, 2.344, 23.876], [7.27, -0.094, 23.936], [2.022, 2.308, 21.922], [7.365, 8.928, 20.379], [0.938, 8.049, 17.29], [3.772, 5.155, 23.934], [0.782, 6.298, 19.971], [9.02, 7.557, 21.925], [5.523, -0.419, 22.117], [9.793, 0.622, 14.257], [5.404, 1.563, 17.988], [5.52, 4.832, 22.118], [10.248, 0.91, 20.111], [7.271, 8.968, 22.411], [2.424, 3.027, 18.461], [2.023, 6.302, 23.505], [5.347, 2.71, 19.756], [0.526, 3.45, 20.266], [4.014, -0.038, 18.354], [9.02, -0.419, 22.122], [5.445, 6.854, 17.938], [5.522, 1.053, 23.505], [3.211, 3.525, 15.71], [9.021, 1.053, 23.506], [5.521, 6.303, 23.507], [7.27, 5.156, 23.931], [3.616, 8.863, 17.065], [1.629, 1.506, 19.851], [9.053, 7.778, 18.585], [0.272, -0.095, 23.932], [2.022, 1.054, 23.505], [8.27, 0.91, 15.348], [1.991, -0.322, 18.922], [1.778, 8.107, 19.281], [7.27, 3.718, 22.406], [2.354, 5.966, 18.077], [0.272, 3.718, 22.406], [3.88, 3.77, 12.174], [7.202, 3.393, 20.284], [9.19, 4.779, 19.005], [8.984, -0.639, 19.555], [2.024, 4.832, 22.115], [9.193, 6.477, 20.054], [3.767, 7.596, 23.877], [9.02, 2.307, 21.923], [2.046, 4.684, 19.643], [5.913, 2.009, 15.515], [4.088, 5.584, 14.301], [6.07, -0.473, 16.121], [0.861, 4.208, 16.383], [0.882, 1.239, 15.34], [7.392, 7.66, 16.249], [7.164, 6.288, 19.855], [8.211, 0.837, 12.676], [6.201, 0.269, 14.0], [8.847, -0.441, 17.536], [10.21, 9.274, 14.984], [4.786, 7.646, 14.983], [1.541, 2.434, 16.712], [5.348, 4.024, 18.185], [8.018, 2.85, 17.555], [5.546, 8.226, 16.599], [7.371, 5.269, 17.553], [5.754, 9.341, 18.454], [3.051, 1.038, 16.786], [2.852, 8.517, 11.648], [1.123, 6.092, 16.553], [5.626, 4.669, 15.705], [4.852, 3.119, 16.543], [2.207, 9.539, 15.444]]}, "run_times": ["melt and quench of 2 cells with the learned potential PET-MAD, 64 runs (168 atoms): 2,310 to 6,753 s each on 4 vCPUs (AMD EPYC, Intel Xeon).", "r²SCAN relaxation, 128 runs (168 atoms): 128 to 709 s each on 16 vCPUs (AMD EPYC, Intel Xeon).", "HSE06 single point, 4 runs (168 atoms): 451 to 754 s each on 16 vCPUs (AMD EPYC)."]}